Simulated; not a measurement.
{"formula": "Sc2BiAs", "space_group": "P6_3/mmc", "property": "plasma frequency and Fermi velocity", "method": {"name": "r²SCAN", "program": "The DFT code and BoltzTraP2 26.3.1", "known_error": "In our tests on 28 metals, its plasma frequencies missed the measured ones by 13% in the median and were mostly too high, most of all in the magnets Fe and FeSn, at 1.7 and 2.6 times the measured."}, "notes": ["BoltzTraP2 interpolated the bands from 1536 irreducible k-points. The sums over the Fermi surface are at 300 K, without spin–orbit coupling. The plasma frequency is Drude's, unscreened. All electrons are taken to have one mean free path λ, which isn't calculated. Correlations that make electrons heavier are left out."], "structure": {"cell": {"a": 4.032, "c": 13.493}, "sites": [["Sc", "4f", "1/3", "2/3", 0.6104], ["Bi", "2c", "1/3", "2/3", 0.25], ["As", "2a", 0, 0, 0]], "relaxed_in": "r²SCAN", "starting_structure": "a calculated one, made by putting other elements into a structure from the Materials Project or the Crystallography Open Database and relaxing it with the learned potential PET-OMat"}, "values": {"plasma_frequency_eV": 2.68, "rms_fermi_velocity_1e5_m_per_s": 5.33, "resistivity_times_mean_free_path_1e-16_ohm_m2": 38.0, "lowest_plasma_frequency_eV": 2.14, "highest_plasma_frequency_eV": 2.91, "resistivity_times_mean_free_path_along_best_axis_1e-16_ohm_m2": 32.5, "resistivity_times_mean_free_path_along_worst_axis_1e-16_ohm_m2": 57.4}, "ground_state": {"method": "r²SCAN", "program": "dft", "energy_above_hull_meV_per_atom": 17, "magnetic_order": "none"}, "notes_on_the_results": {"notes": ["The plasma frequency is 2.91 eV in the ab plane and 2.14 along c, with a root mean square of 2.68. On their own k-mesh, these sums have 0.23 states per eV and atom at the Fermi level.", "The resistivity times λ is 32.5 × 10⁻¹⁶ Ω m² in the ab plane and 57.4 along c, with a harmonic mean of 38.0."]}, "run_times": {"this_property": ["r²SCAN single point with band energies, 2 runs (8 atoms, 300 k-points): 16 s (bands at 57 k-points) and 19 s (bands at 90 k-points) on 4 vCPUs (AMD EPYC).", "BoltzTraP2, band interpolation and Boltzmann transport, 5 runs (8 atoms, 7 bands): from 4 s (57 irreducible k-points) to 29 s (1,536 irreducible k-points) on 4 vCPUs (AMD EPYC), summing to 47 s.", "r²SCAN single point with band energies, 7 runs (8 atoms, 300 k-points): from 9 s (bands at 224 k-points) to 22 s (bands at 1,536 k-points) on 16 vCPUs (AMD EPYC), summing to 93 s.", "Together these used 30 vCPU-minutes."]}}